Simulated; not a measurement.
{"series": "Ir(cyclo[CCHCHCHCH])(CO)2*, on the clean faces of conductors", "what_changes": "the face", "about": "These values are gathered from the members' own records, and the series may have further members that aren't given here. A pair of members is compared in the methods that have both. The methods disagree on it if two put it in opposite orders, each by more than any stated margin, and it's otherwise too close to tell if one is within that margin. Signs are counted likewise. A percentage is null where the mean size is within the margin. Agreement between methods doesn't show that they're right.", "quantities": [{"quantity": "the energy of Ir(solid) + 7 CH4(g) + 2 H2O(g) → Ir(cyclo[CCHCHCHCH])(CO)2* + 14 H2(g), in eV", "methods_and_checks": ["Plane-wave PAW DFT. rev-vdW-DF2 made the structures and vibrations, from starts that learned potentials proposed, and r²SCAN+rVV10, optB88-vdW and RPBE are single points on those structures. optB88-vdW is close kin to rev-vdW-DF2, so their agreement shows little, and RPBE has no dispersion, so it binds large fragments too weakly. A star marks what is adsorbed. Each fragment is alone in its cell on a clean face, where a film that grows is crowded and rough. Energies are electronic, with no zero-point energy unless they say so. Against 9 binding energies of H, O and small molecules on Ru, Rh and Ir, derived from measurements, the mean absolute error was 0.33 eV (29% of the mean size) in rev-vdW-DF2, 0.49 (43%) in r²SCAN+rVV10, 0.33 (29%) in optB88-vdW and 0.29 (25%) in RPBE. In rev-vdW-DF2, all of them were too strong. RPBE's error is mostly that of NH₃ and two alkanes, which it binds too weakly or not at all. In rev-vdW-DF2, 7 differences between them of over 0.2 eV (0.61 on average) were 25% off, and 100% had the right sign. So rev-vdW-DF2 missed our pass mark (0.2 eV and 25%, with differences under 50% off and 85% right in sign). Trends between faces are barely tested. No measured case had a halogen, a precursor or a large ligand, or was on Mo or a compound. In all 26 whole reactions that were checked against tabulated enthalpies (of metal halides, carbonyls and RuO₄), all four methods put the way from the gaseous precursor to the film too far uphill, by a mean 1.6 to 1.9 eV a molecule (47% to 57% of the mean size). Their spread doesn't show this error, and how it's shared among the steps is unknown."], "members": [{"member": "Ir(100)", "note": "It has a ring that lies on the slab, and holds its Ir by only one carbon, so it's well on the way to splitting.", "rev-vdW-DF2": 5.69, "r²SCAN+rVV10": 6.41, "optB88-vdW": 5.65, "RPBE": 8.15}, {"member": "Ir(111)", "note": "It has a ring that lies on the slab, and holds its Ir by only one carbon, so it's well on the way to splitting.", "rev-vdW-DF2": 6.94, "r²SCAN+rVV10": 7.72, "optB88-vdW": 6.86, "RPBE": 9.4}, {"member": "Ir(211)", "note": "It has a ring that lies on the slab, and holds its Ir by only one carbon, so it's well on the way to splitting.", "rev-vdW-DF2": 5.45, "r²SCAN+rVV10": 6.13, "optB88-vdW": 5.46, "RPBE": 7.9}, {"member": "IrAl(110)", "note": "It has a ring that lies on the slab, and holds its Ir by only one carbon, so it's well on the way to splitting.", "rev-vdW-DF2": 7.82, "r²SCAN+rVV10": 8.82, "optB88-vdW": 7.72, "RPBE": 9.95}, {"member": "IrSi(011)", "note": "It has a ring that lies on the slab, and holds its Ir by only one carbon, so it's well on the way to splitting.", "rev-vdW-DF2": 7.96, "r²SCAN+rVV10": 8.82, "optB88-vdW": 7.96, "RPBE": 10.09}], "agreement": {"margin": 0.05, "all methods but RPBE": {"on_each_member's_sign": {"agree": 5, "disagree": 0}, "on_each_pair's_order": {"agree": 9, "disagree": 0, "too_close_to_tell": 1}}, "all methods": {"on_each_member's_sign": {"agree": 5, "disagree": 0}, "on_each_pair's_order": {"agree": 9, "disagree": 0, "too_close_to_tell": 1}}, "r²SCAN+rVV10 against rev-vdW-DF2": {"on_each_member's_sign": {"agree": 5, "disagree": 0}, "on_each_pair's_order": {"agree": 9, "disagree": 0, "too_close_to_tell": 1}, "mean_difference": 0.808, "mean_absolute_difference_as_percent_of_the_mean_size": 11.9, "mean_absolute_difference_in_changes_between_members_as_percent_of_their_mean_size": 10.9}, "optB88-vdW against rev-vdW-DF2": {"on_each_member's_sign": {"agree": 5, "disagree": 0}, "on_each_pair's_order": {"agree": 10, "disagree": 0}, "mean_difference": -0.042, "mean_absolute_difference_as_percent_of_the_mean_size": 0.7, "mean_absolute_difference_in_changes_between_members_as_percent_of_their_mean_size": 4.2}, "RPBE against rev-vdW-DF2": {"on_each_member's_sign": {"agree": 5, "disagree": 0}, "on_each_pair's_order": {"agree": 10, "disagree": 0}, "mean_difference": 2.33, "mean_absolute_difference_as_percent_of_the_mean_size": 34.3, "mean_absolute_difference_in_changes_between_members_as_percent_of_their_mean_size": 13.8}}}]}